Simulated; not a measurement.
{"formula": "CuIn3P2Te2", "space_group": "P-4m2", "property": "point defect", "of": {"defect": "F on Te's site"}, "method": {"name": "r²SCAN+rVV10 supercell at one k-point, searched from several starting structures in PBEsol, corrected for its size, and set against HSE06's band edges", "program": "VASP 6.6.1, with our DFT code for the band edges and the permittivity, and pydefect 0.10.1 for the correction", "known_error": "Twenty donors' levels were 0.15 eV from measured ones on average, but the seven deeper than 0.1 eV were 0.4 off and the worst 1.4; formation energies were 0.5 eV off for Schottky and Frenkel pairs, nearly all in halides, and a like calculation of neutral oxygen vacancies was 0.8 eV off."}, "notes": ["F₂ is taken as no richer than at 1000 K and 1 bar, and all else is at 0 K.", "The remaining notes are on the crystal's structure and ground state.", "The ground state's two gaps alone don't show whether spin–orbit coupling has inverted the bands.", "r²SCAN+rVV10 puts Cu's and Ag's filled d levels too high, so such a compound's gap is typically 0.6 to 1.1 eV too narrow, and can close.", "With spin–orbit coupling a gap in r²SCAN+rVV10 is usually too narrow, unless the bands are inverted, so it needn't be nearer the real one than the gap without."], "caution": "Some of these results are doubtful; see the notes after them.", "structure": {"cell": {"a": 4.262, "c": 12.137}, "sites": [["Cu", "1a", 0, 0, 0], ["In", "1d", 0, 0, 0.5], ["In", "2f", 0.5, 0.5, 0.2639], ["P", "2g", 0, 0.5, 0.3817], ["Te", "2g", 0, 0.5, 0.8845]], "relaxed_in": "r²SCAN+rVV10", "starting_structure": "a calculated one, made by putting other elements into a structure from the Materials Project or the Crystallography Open Database and relaxing it with the learned potential PET-OMat"}, "values": {"host_band_gap_eV": 0.8, "stable_charges": [1, -1], "transition_levels": [{"charges": "+1/-1", "above_valence_band_eV": 0.65, "below_conduction_band_eV": 0.16}], "formation_energy_with_fermi_level_at_valence_band_top_eV": {"+1": 0.96, "-1": 2.25, "-2": 3.96}, "formation_energy_with_fermi_level_in_mid_gap_eV": 1.36, "growth_for_these_energies": {"favours_the_defect": "most", "chemical_potentials_from_elements_at_0_K_eV": {"F": -3.62, "Te": -0.4}, "in_equilibrium_with": ["the phases into which the crystal would decompose, in its place", "solid Cu₂P from Alexandria", "solid InP from the Materials Project", "solid InTe (structure by analogy)", "solid CuIn₅Te₈ from the Materials Project", "solid InF₃ from the Materials Project"]}}, "ground_state": {"method": "r²SCAN+rVV10", "program": "our DFT code", "energy_above_hull_meV_per_atom": 12, "magnetic_order": "none"}, "notes_on_the_results": {"notes": ["Charges from +1 to −3 were calculated, in a supercell of 48 atoms whose images lie 9.5 Å apart. There, at one mean-value k-point, away from Γ, VASP relaxed 19 defect structures with PBEsol, and then, with r²SCAN+rVV10, the best at each charge that the defect held. A relaxation stops, often at its first step in the second functional, once it is predicted to gain under 4 meV more in the first or 8 meV in the second, and that gain is counted. One that runs out of steps may have up to 50 meV left. The size correction (after Kumagai and Oba) uses a static permittivity of 12.0 to 12.2 by axis, from our DFT code's perturbation theory with r²SCAN. That functional gives this crystal a direct gap of only 0.32 eV, so the permittivity is a rough one, from a coarse k-mesh that avoids the points of high symmetry.", "Aligned by the mean electrostatic potential, HSE06's valence-band top lies 0.39 eV below r²SCAN+rVV10's, and its conduction-band bottom 0.11 eV above r²SCAN+rVV10's, whose gap is 0.31 eV with the supercell's settings. These values leave out spin–orbit coupling, which narrows the ground state's gap by 0.12 eV. Unless it is said below, a deep level stays put while those edges move, so its depth changes by that edge's shift.", "The level (+1/−1) takes more than one electron at once (negative U), and there the charge 0 lies 0.15 eV higher by a hydrogen-like estimate.", "At a charge of +1, it has 2 In at 2.18 Å, where Te had 2 Cu at 2.55 Å and 2 In at 2.79 Å (of which 2 Cu are now 3.97 to 4.04 Å away), and lies 1.2 Å off the site. At a charge of −1, it has 2 Cu at 2.19 to 2.23 Å and 1 In at 2.33 Å, where Te had 2 Cu at 2.55 Å and 2 In at 2.79 Å (of which 1 In is now 3.18 Å away), and lies 0.8 Å off the site, and one In atom has moved 0.8 Å towards the defect's site.", "These energies put the crystal 12 meV per atom above its competing phases of other formulas, which is within the functional's error, so it is taken as level with them, which narrows the chemical potentials' range or fixes them.", "With the Fermi level at the valence-band top, the formation energy is 5.86 eV at a charge of −3. By these runs that charge is never stable, and in a larger cell the defect may not keep it.", "At a charge of −2, where it isn't stable, the last carriers may be the band's own, which only so small a cell holds near the defect. Only the nearest neighbours are listed, so longer bonds may be left out."]}, "run_times": {"this_property": ["Our DFT code, r²SCAN single point, 2 runs (8 atoms): 10 s (50 k-points) and 14 s (243 k-points) on 4 vCPUs (AMD EPYC).", "Our DFT code, r²SCAN single point with band energies, 4 runs (8 atoms): from 10 s (147 k-points, bands at 4 k-points) to 25 s (100 k-points, bands at 78 k-points) on 4 vCPUs (AMD EPYC), summing to 58 s.", "Our DFT code, HSE06 single point with band energies (8 atoms, 147 k-points, bands at 3 k-points): 2.2 min on 16 vCPUs (AMD EPYC).", "Our DFT code, HSE06 single point (8 atoms, 147 k-points): 69 s on 16 vCPUs (AMD EPYC).", "Our DFT code, r²SCAN DFPT permittivity and Born charges with their ground state (8 atoms, 36 k-points): 4.1 min on 4 vCPUs (AMD EPYC).", "Our DFT code, r²SCAN DFPT Γ-point phonons with their ground state (8 atoms, 36 k-points): 12 min on 4 vCPUs (AMD EPYC).", "pydefect, finite-size charge corrections, 20 runs: 2 to 3 s each on 4 vCPUs, summing to 55 s.", "Its runs, timed or not, include those on the perfect crystal, and any on an element, but not those behind its hull of competing phases."]}}